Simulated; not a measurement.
{"formula": "Ca2InAlS5", "space_group": "Cmc2_1", "property": "infrared spectrum", "method": {"name": "r²SCAN, from the harmonic vibrations at Γ and the Born charges", "program": "dft", "known_error": "In our tests of r²SCAN on 200 measured infrared and Raman lines of 41 crystals, half of the frequencies were within 1.6% and nine in ten within 7%, soft ones worst, but no intensity was compared with a measurement."}, "notes": ["By symmetry, the optical modes are 9A2, seen in Raman spectra alone; and 17A1 + 8B1 + 17B2, seen in both Raman and infrared spectra.", "Only a few kinds of bond are examined in naming a mode's motion, so it may also stretch others.", "The lines are at their harmonic, transverse frequencies. Stability away from Γ wasn't calculated. Intensities are areas, averaged over directions and for a mole of the formula as it's written. A relative one has the largest as 100, and is null where symmetry forbids the line. Brackets give the direction of the field that is absorbed. Only the main shares of the kinetic energy are given.", "The remaining notes are on the crystal's structure and ground state.", "The gap in r²SCAN is typically 20 to 30% too narrow, by our tests."], "values": {"infrared_active_lines": 42, "strongest_line_cm-1": 213, "its_intensity_km_per_mol": 911, "total_intensity_km_per_mol": 4365, "highest_polar_longitudinal_frequency_cm-1": 525, "lines": [{"frequency_cm-1": 51, "symmetry": "A1 (∥ c)", "relative_intensity": 4, "raman_active": true, "kinetic_energy": "In 44%, S 35%"}, {"frequency_cm-1": 59, "symmetry": "A2", "relative_intensity": null, "raman_active": true, "kinetic_energy": "In 56%, S 33%"}, {"frequency_cm-1": 76, "symmetry": "B2 (∥ b)", "relative_intensity": 1, "raman_active": true, "kinetic_energy": "In 66%, S 22%"}, {"frequency_cm-1": 79, "symmetry": "B1 (∥ a)", "relative_intensity": 0, "raman_active": true, "kinetic_energy": "In 37%, S 33%, Ca 30%"}, {"frequency_cm-1": 82, "symmetry": "A1 (∥ c)", "relative_intensity": 0, "raman_active": true, "kinetic_energy": "Ca 42%, S 27%, In 23%"}, {"frequency_cm-1": 85, "symmetry": "B2 (∥ b)", "relative_intensity": 5, "raman_active": true, "kinetic_energy": "Ca 74%, S 23%"}, {"frequency_cm-1": 91, "symmetry": "A1 (∥ c)", "relative_intensity": 0, "raman_active": true, "kinetic_energy": "Ca 52%, S 35%"}, {"frequency_cm-1": 92, "symmetry": "A2", "relative_intensity": null, "raman_active": true, "kinetic_energy": "Ca 48%, S 32%, In 21%"}, {"frequency_cm-1": 102, "symmetry": "A2", "relative_intensity": null, "raman_active": true, "kinetic_energy": "S 44%, Ca 44%"}, {"frequency_cm-1": 107, "symmetry": "A1 (∥ c)", "relative_intensity": 13, "raman_active": true, "kinetic_energy": "S 54%, Ca 30%"}, {"frequency_cm-1": 118, "symmetry": "B2 (∥ b)", "relative_intensity": 0, "raman_active": true, "kinetic_energy": "In 40%, S 33%, Al 17%"}, {"frequency_cm-1": 121, "symmetry": "B1 (∥ a)", "relative_intensity": 9, "raman_active": true, "kinetic_energy": "S 50%, Al 29%"}, {"frequency_cm-1": 122, "symmetry": "A2", "relative_intensity": null, "raman_active": true, "kinetic_energy": "S 59%, Ca 29%"}, {"frequency_cm-1": 122, "symmetry": "B2 (∥ b)", "relative_intensity": 19, "raman_active": true, "kinetic_energy": "S 58%, Ca 34%"}, {"frequency_cm-1": 128, "symmetry": "A1 (∥ c)", "relative_intensity": 6, "raman_active": true, "kinetic_energy": "S 50%, In 31%"}, {"frequency_cm-1": 138, "symmetry": "B1 (∥ a)", "relative_intensity": 0, "raman_active": true, "kinetic_energy": "Ca 96%"}, {"frequency_cm-1": 139, "symmetry": "B2 (∥ b)", "relative_intensity": 0, "raman_active": true, "kinetic_energy": "S 47%, Ca 22%, Al 17%"}, {"frequency_cm-1": 145, "symmetry": "B2 (∥ b)", "relative_intensity": 0, "raman_active": true, "kinetic_energy": "Ca 79%"}, {"frequency_cm-1": 148, "symmetry": "A2", "relative_intensity": null, "raman_active": true, "kinetic_energy": "S 60%, Al 24%"}, {"frequency_cm-1": 153, "symmetry": "B1 (∥ a)", "relative_intensity": 8, "raman_active": true, "kinetic_energy": "S 83%"}, {"frequency_cm-1": 156, "symmetry": "A1 (∥ c)", "relative_intensity": 0, "raman_active": true, "kinetic_energy": "Ca 66%, S 24%"}, {"frequency_cm-1": 177, "symmetry": "A1 (∥ c)", "relative_intensity": 6, "raman_active": true, "kinetic_energy": "Ca 53%, S 40%"}, {"frequency_cm-1": 185, "symmetry": "B2 (∥ b)", "relative_intensity": 16, "raman_active": true, "kinetic_energy": "S 69%, Ca 20%"}, {"frequency_cm-1": 186, "symmetry": "B1 (∥ a)", "relative_intensity": 1, "raman_active": true, "kinetic_energy": "S 91%"}, {"frequency_cm-1": 189, "symmetry": "A1 (∥ c)", "relative_intensity": 12, "raman_active": true, "kinetic_energy": "S 58%, Ca 32%"}, {"frequency_cm-1": 191, "symmetry": "B2 (∥ b)", "relative_intensity": 6, "raman_active": true, "kinetic_energy": "S 56%, Ca 42%"}, {"frequency_cm-1": 193, "symmetry": "A2", "relative_intensity": null, "raman_active": true, "kinetic_energy": "S 72%, Ca 24%"}, {"frequency_cm-1": 205, "symmetry": "A2", "relative_intensity": null, "raman_active": true, "kinetic_energy": "S 69%, Ca 27%"}, {"frequency_cm-1": 206, "symmetry": "B2 (∥ b)", "relative_intensity": 50, "raman_active": true, "kinetic_energy": "S 65%, Ca 21%"}, {"frequency_cm-1": 212, "symmetry": "A1 (∥ c)", "relative_intensity": 23, "raman_active": true, "kinetic_energy": "S 55%, In 24%, Ca 20%"}, {"frequency_cm-1": 213, "symmetry": "B1 (∥ a)", "relative_intensity": 100, "raman_active": true, "kinetic_energy": "S 66%, Ca 30%"}, {"frequency_cm-1": 218, "symmetry": "B1 (∥ a)", "relative_intensity": 4, "raman_active": true, "kinetic_energy": "S 85%"}, {"frequency_cm-1": 220, "symmetry": "A1 (∥ c)", "relative_intensity": 19, "raman_active": true, "kinetic_energy": "S 59%, Ca 31%"}, {"frequency_cm-1": 229, "symmetry": "A2", "relative_intensity": null, "raman_active": true, "kinetic_energy": "S 84%"}, {"frequency_cm-1": 232, "symmetry": "A1 (∥ c)", "relative_intensity": 17, "raman_active": true, "kinetic_energy": "S 78%"}, {"frequency_cm-1": 234, "symmetry": "B2 (∥ b)", "relative_intensity": 7, "raman_active": true, "kinetic_energy": "S 76%"}, {"frequency_cm-1": 244, "symmetry": "B2 (∥ b)", "relative_intensity": 14, "raman_active": true, "kinetic_energy": "S 74%, Ca 19%"}, {"frequency_cm-1": 267, "symmetry": "A1 (∥ c)", "relative_intensity": 3, "raman_active": true, "kinetic_energy": "S 85%"}, {"frequency_cm-1": 272, "symmetry": "B2 (∥ b)", "relative_intensity": 1, "raman_active": true, "kinetic_energy": "S 75%"}, {"frequency_cm-1": 274, "symmetry": "A1 (∥ c)", "relative_intensity": 2, "raman_active": true, "kinetic_energy": "S 91%"}, {"frequency_cm-1": 299, "symmetry": "B2 (∥ b)", "relative_intensity": 4, "raman_active": true, "kinetic_energy": "S 92%"}, {"frequency_cm-1": 302, "symmetry": "B2 (∥ b)", "relative_intensity": 0, "raman_active": true, "kinetic_energy": "S 78%"}, {"frequency_cm-1": 304, "symmetry": "A1 (∥ c)", "relative_intensity": 0, "raman_active": true, "kinetic_energy": "S 95%"}, {"frequency_cm-1": 333, "symmetry": "B2 (∥ b)", "relative_intensity": 1, "raman_active": true, "kinetic_energy": "S 95%"}, {"frequency_cm-1": 340, "symmetry": "A1 (∥ c)", "relative_intensity": 1, "raman_active": true, "kinetic_energy": "S 95%"}, {"frequency_cm-1": 404, "symmetry": "A2", "relative_intensity": null, "raman_active": true, "kinetic_energy": "Al 52%, S 48%", "motion": "stretches Al–S"}, {"frequency_cm-1": 405, "symmetry": "B1 (∥ a)", "relative_intensity": 47, "raman_active": true, "kinetic_energy": "Al 52%, S 48%", "motion": "stretches Al–S"}, {"frequency_cm-1": 426, "symmetry": "B2 (∥ b)", "relative_intensity": 39, "raman_active": true, "kinetic_energy": "Al 54%, S 44%", "motion": "stretches Al–S"}, {"frequency_cm-1": 430, "symmetry": "A1 (∥ c)", "relative_intensity": 3, "raman_active": true, "kinetic_energy": "Al 55%, S 44%", "motion": "stretches Al–S"}, {"frequency_cm-1": 498, "symmetry": "A1 (∥ c)", "relative_intensity": 32, "raman_active": true, "kinetic_energy": "Al 66%, S 34%", "motion": "stretches Al–S"}, {"frequency_cm-1": 522, "symmetry": "B2 (∥ b)", "relative_intensity": 3, "raman_active": true, "kinetic_energy": "Al 63%, S 36%", "motion": "stretches Al–S"}]}, "structure": {"cell": {"a": 3.785, "b": 17.015, "c": 12.076}, "sites": [["Ca", "4a", 0, 0.106, 0], ["Ca", "4a", 0, 0.1275, 0.3491], ["In", "4a", 0, 0.2147, 0.634], ["Al", "4a", 0, 0.4409, 0.2347], ["S", "4a", 0, 0.045, 0.6301], ["S", "4a", 0, 0.2824, 0.987], ["S", "4a", 0, 0.3127, 0.284], ["S", "4a", 0, 0.3609, 0.6675], ["S", "4a", 0, 0.4981, 0.8955]], "relaxed_in": "r²SCAN", "starting_structure": "a calculated one from the Alexandria database"}, "ground_state": {"method": "r²SCAN", "program": "dft", "energy_above_hull_meV_per_atom": 37, "magnetic_order": "none"}, "notes_on_the_results": {"notes": ["The Born charges, as means over directions and each element's atoms, are 2.63 for Ca, 3.42 for In, 2.53 for Al and −2.24 for S. A line's dipole needn't follow from the mean Born charges, since their principal values run from −2.82 to −1.58 for S."]}, "run_times": {"this_property": ["r²SCAN DFPT Γ-point phonons, permittivity and Born charges with their ground state (18 atoms, 81 k-points, further k-points of its own for the field's response): 80 s on 16 vCPUs (AMD EPYC)."]}}